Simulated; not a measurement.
{"formula": "CuInCr4S8", "space_group": "F-43m", "property": "phonon spectrum", "method": {"name": "harmonic phonons by finite displacements in r²SCAN", "program": "The DFT code for the forces and phonopy 4.13 for the interpolation, with our own scripts for the force constants and sums", "known_error": "In our tests of r²SCAN on magnetic insulators, mostly with a U, the highest optical frequency at Γ, without any longitudinal shift, was typically 1% from the measured one and at worst 35% (17 crystals), and the entropy, which lacks the spins' part, up to 22% too low (4)."}, "notes": ["The force constants are from frozen waves at 4 distinct wavevectors, on a superlattice that is at least 14 Å across.", "Its magnetic state has less symmetry than its space group, as has any distortion that comes with it, which can split modes, and where it makes two kinds of one named point, the softer is listed.", "The LO–TO splitting is from Born charges and ε∞ found by perturbation theory with PBEsol+U, on the crystal as relaxed in PBEsol+U, with a U of 2.8 eV on Cr, so the longitudinal modes and the highest frequency are less sure than the rest.", "The sums over the modes are given whether or not the crystal survives to each temperature, and leave out anharmonicity, thermal expansion and the spins' part.", "An instability between the calculated wavevectors could be missed, as could a weak one to a uniform strain.", "The Debye temperature is that of a Debye spectrum with the same mean frequency, and can lie far from the usual one, which rests on the sound waves.", "The dispersion's lines are in the reciprocal axes of the conventional cell, and run from Γ up to the wave that doubles the primitive cell. A point with * is interpolated, which is least sure for the lowest branches, and can make a real mode imaginary. At ζ = 0 the longitudinal modes have their shift for that direction. The moments make some equivalent directions unlike. Each line is only one of those, and its indices don't say which.", "The remaining notes are on the crystal's structure and ground state.", "r²SCAN can choose the wrong magnetic order, or give one to a crystal that really has none."], "caution": "The crystal's structure or ground state is in some doubt; see the notes after the results.", "values": {"has_imaginary_modes": false, "highest_frequency_cm-1": 407, "optical_frequencies_at_gamma_cm-1": [105, 105, 108, 114, 114, 120, 138, 138, 139, 194, 203, 217, 217, 234, 236, 238, 238, 254, 256, 279, 290, 290, 290, 302, 302, 303, 304, 304, 321, 321, 334, 353, 353, 353, 376, 381, 381, 387, 402], "frequencies_at_zone_boundary_cm-1": {"L": [68, 69, 88, 89, 109, 110, 115, 118, 128, 164, 166, 170, 172, 174, 181, 210, 217, 247, 251, 252, 255, 266, 268, 287, 289, 291, 294, 295, 305, 308, 317, 318, 326, 338, 350, 352, 355, 370, 371, 372, 398, 405], "X": [77, 82, 105, 106, 112, 112, 117, 117, 161, 162, 165, 168, 177, 179, 179, 180, 212, 217, 252, 256, 264, 269, 275, 288, 288, 289, 294, 301, 303, 303, 320, 322, 329, 335, 350, 355, 356, 370, 373, 374, 377, 406]}, "dispersion_cm-1": {"(ζ, 0, 0)": {"ζ = 0": [0, 0, 0, 105, 106, 108, 114, 114, 120, 138, 138, 139, 194, 203, 217, 217, 234, 236, 238, 238, 254, 256, 279, 290, 290, 291, 302, 302, 303, 304, 304, 321, 334, 336, 353, 353, 354, 376, 381, 386, 387, 402], "ζ = 1/2*": [51, 55, 90, 105, 106, 109, 114, 116, 120, 144, 148, 149, 187, 194, 202, 213, 219, 243, 248, 251, 256, 256, 264, 287, 290, 296, 298, 302, 302, 304, 311, 322, 333, 334, 352, 354, 354, 370, 378, 382, 385, 404], "ζ = 1": [77, 82, 105, 106, 112, 112, 117, 117, 161, 162, 165, 168, 177, 179, 179, 180, 212, 217, 252, 256, 264, 269, 275, 288, 288, 289, 294, 301, 303, 303, 320, 322, 329, 335, 350, 355, 356, 370, 373, 374, 377, 406]}, "(ζ, ζ, 0)": {"ζ = 0": [0, 0, 0, 105, 106, 108, 114, 114, 120, 138, 138, 139, 194, 203, 217, 217, 234, 236, 238, 238, 254, 256, 279, 290, 290, 291, 302, 302, 303, 304, 304, 321, 334, 336, 353, 353, 354, 376, 381, 386, 387, 402], "ζ = 1/2*": [64, 74, 92, 101, 108, 110, 113, 124, 134, 139, 148, 171, 178, 183, 203, 206, 208, 240, 251, 252, 261, 262, 265, 287, 291, 291, 295, 299, 304, 308, 315, 316, 329, 337, 351, 353, 356, 366, 370, 380, 390, 405], "ζ = 1": [77, 77, 105, 105, 111, 112, 112, 117, 163, 163, 163, 164, 168, 170, 179, 179, 233, 234, 249, 254, 265, 265, 278, 287, 287, 293, 294, 302, 304, 304, 315, 319, 319, 342, 350, 350, 355, 370, 370, 372, 374, 407]}, "(ζ, ζ, ζ)": {"ζ = 0": [0, 0, 0, 105, 106, 109, 114, 114, 121, 138, 138, 139, 194, 203, 217, 217, 234, 236, 238, 238, 254, 256, 279, 290, 290, 292, 302, 302, 303, 304, 304, 321, 327, 342, 353, 353, 354, 376, 381, 383, 391, 402], "ζ = 1/4*": [41, 42, 83, 102, 102, 111, 112, 116, 124, 133, 149, 150, 187, 194, 211, 213, 224, 244, 247, 250, 257, 258, 261, 290, 291, 297, 297, 299, 305, 305, 307, 320, 327, 340, 353, 353, 354, 372, 376, 378, 394, 404], "ζ = 1/2": [68, 69, 88, 89, 109, 110, 115, 118, 128, 164, 166, 170, 172, 174, 181, 210, 217, 247, 251, 252, 255, 266, 268, 287, 289, 291, 294, 295, 305, 308, 317, 318, 326, 338, 350, 352, 355, 370, 371, 372, 398, 405]}}, "density_of_states": {"bin_width_cm-1": 25, "percent_of_modes": [0, 1, 2, 5, 12, 4, 6, 6, 5, 3, 11, 11, 11, 5, 12, 4, 2]}, "mean_frequency_cm-1": 244, "mean_frequency_by_element_cm-1": {"Cu": 121, "In": 136, "Cr": 231, "S": 278}, "debye_temperature_of_the_mean_frequency_K": 467, "widest_gap_cm-1": 0, "zero_point_energy_meV_per_atom": 45.3, "vibrational_free_energy_meV_per_atom": {"50 K": 45, "100 K": 43, "200 K": 31, "298 K": 9, "600 K": -97, "1000 K": -297}, "vibrational_entropy_J_per_K_mol_atoms": {"50 K": 1.6, "100 K": 6.4, "200 K": 16.9, "298 K": 25.1, "600 K": 41.4, "1000 K": 53.9}, "isochoric_heat_capacity_J_per_K_mol_atoms": {"50 K": 3.8, "100 K": 10.8, "200 K": 19.1, "298 K": 22.0, "600 K": 24.1, "1000 K": 24.6}, "isochoric_specific_heat_at_298_K_J_per_g_K": 0.478, "mean_on_site_force_constant_N_per_m": {"Cu": 62, "In": 174, "Cr": 188, "S": 160}, "rms_displacement_along_one_axis_at_298_K_Å": {"Cu": 0.102, "In": 0.083, "Cr": 0.076, "S": 0.08}, "rms_displacement_along_one_axis_at_0_K_Å": {"Cu": 0.049, "In": 0.037, "Cr": 0.042, "S": 0.047}}, "structure": {"cell": {"a": 10.073}, "sites": [["Cu", "4a", 0, 0, 0], ["In", "4c", 0.25, 0.25, 0.25], ["Cr", "16e", 0.6304, 0.6304, 0.6304], ["S", "16e", 0.3897, 0.3897, 0.3897], ["S", "16e", 0.8676, 0.8676, 0.8676]], "relaxed_in": "r²SCAN", "starting_structure": "a calculated one from the Materials Cloud three-dimensional crystals database, as copied in the data set Massive Atomic Diversity"}, "ground_state": {"method": "r²SCAN", "program": "dft", "energy_above_hull_meV_per_atom": 0, "magnetic_order": "antiferromagnetic"}, "notes_on_the_results": {"notes": ["The optical frequencies at Γ are without the shift of the longitudinal modes, which takes none above the highest.", "The zone's boundary is listed only where a wave doubles the cell. The softest mode there has 36% of its kinetic energy on S, 32% on In and 29% on Cr, and moves the atoms mostly across the wavevector. In moves furthest.", "The spectrum has no gap wider than 6 cm⁻¹.", "The forces are those of its calculated antiferromagnetic order at 0 K.", "The remaining notes are on the crystal's structure and ground state.", "In its magnetic order, a distortion strains the crystal by up to 0.3% and shifts atoms by up to 0.01 Å, which is averaged out in the structure that is given.", "Without a U, the gap in r²SCAN of a compound with moments on an open d shell can be several times too narrow."]}, "run_times": {"this_property": ["r²SCAN single point, 60 runs (spin-polarised): from 25 s (28 atoms, 64 k-points) to 2.3 min (56 atoms, 32 k-points) on 16 vCPUs, summing to 72 min.", "PBEsol+U single point, 3 runs (28 atoms, spin-polarised): from 20 s (36 k-points) to 1.9 min (128 k-points) on 4 vCPUs (Intel Xeon), summing to 3.1 min.", "PBEsol+U relaxation (28 atoms, 36 k-points, spin-polarised, 6 steps): 29 s on 16 vCPUs (AMD EPYC).", "PBEsol+U single point with band energies (28 atoms, 72 k-points, bands at 45 k-points, spin-polarised): 38 s on 16 vCPUs (AMD EPYC).", "PBEsol+U single point with band energies, 2 runs (28 atoms, 72 k-points, spin-polarised): 85 s (bands at 14 k-points) and 2.5 min (bands at 5 k-points) on 4 vCPUs.", "PBEsol+U DFPT permittivity and Born charges with their ground state (28 atoms, 75 k-points, 384-point k-mesh for the field's response in a reduced basis, spin-polarised): 8.3 min on 32 vCPUs (Intel Xeon).", "phonopy, phonon spectrum and thermal properties from given force constants (14 atoms): 4 s on 4 vCPUs (AMD EPYC).", "phonopy, phonon density of states from given force constants (14 atoms): 2 s on 4 vCPUs (AMD EPYC).", "phonopy, phonon dispersion from given force constants (14 atoms): 1 s on 4 vCPUs (AMD EPYC).", "Together these used 24 vCPU-hours."]}}